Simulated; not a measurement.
{"formula": "CsLi2Cl2F", "space_group": "Cmcm", "property": "relaxed structure and formation energy", "method": {"name": "r²SCAN+rVV10", "program": "dft"}, "notes": ["A learned potential took the relaxation's first steps, and DFT finished it. No distortion of lower symmetry was looked for, except any that an order of spins or orbitals brings, so the crystal may be unstable against one.", "The hull is built from a list of measured and predicted phases of these elements, in the same method. Most of those were relaxed by a learned potential and then loosely by DFT, which in a few left the potential's cell as it was.", "The formation energy is relative to bcc Cs, bcc Li, Cl₂ molecules and F₂ molecules.", "Our list of phases has no other structure of this formula, so none was compared.", "The gap of a halide in r²SCAN+rVV10 is typically 25 to 35% too narrow, by our tests."], "values": {"formation_energy_eV_per_atom": -2.486, "energy_above_hull_meV_per_atom": 71, "cohesive_energy_eV_per_atom": 3.74, "band_gap_eV": 6.0, "gap_is_direct": false, "least_direct_gap_eV": 6.03, "density_g_per_cm3": 2.78, "volume_Å3_per_atom": 23.56, "magnetic_order": "none", "dimensions_of_bonding": 3, "is_polar": false, "nearest_neighbours_Å": {"Li–F": 1.88, "Li–Cl": 2.32, "Cs–Cl": 3.45}, "neighbours": {"Cs": "8 Cl (4 at 3.45, 2 at 3.54 and 2 at 3.83 Å) [distorted CsCl₈ cube]", "Li": "2 F at 1.88 Å (98° apart) and 2 Cl at 2.32 Å [LiF₂Cl₂, with angles of 96, 98, 109 and 131°]", "Cl": "2 Li at 2.32 Å (71° apart) and 4 Cs (2 at 3.45, 1 at 3.54 and 1 at 3.83 Å)", "F": "4 Li at 1.88 Å"}, "shortest_distances_of_other_pairs_Å": {"Li–Li": 2.48, "Cs–F": 4.2}, "lowest_mixture_of_other_formulas": [{"formula": "Cs3Li2Cl5", "space_group": "Imm2", "share_of_atoms": 0.556, "formation_energy_eV_per_atom": -2.257, "structure_is_from": "the Materials Project"}, {"formula": "LiF", "space_group": "Fm-3m", "share_of_atoms": 0.333, "formation_energy_eV_per_atom": -3.201, "structure_is_from": "the Materials Project"}, {"formula": "LiCl", "space_group": "Fm-3m", "share_of_atoms": 0.111, "formation_energy_eV_per_atom": -2.126, "structure_is_from": "the Materials Project"}], "energy_above_that_mixture_meV_per_atom": 71}, "structure": {"cell": {"a": 9.377, "b": 11.223, "c": 5.372}, "sites": [["Cs", "4c", 0, 0.1664, 0.25], ["Li", "8e", 0.3676, 0, 0], ["Cl", "8g", 0.2244, 0.8813, 0.25], ["F", "4c", 0, 0.5406, 0.25]], "relaxed_in": "r²SCAN+rVV10", "before_relaxation": {"source": "a calculated one from the Alexandria database", "space_group": "Cmcm", "cell": {"a": 9.425, "b": 12.548, "c": 5.395}, "sites": [["Cs", "4c", 0, 0.1793, 0.25], ["Li", "8e", 0.3654, 0, 0], ["Cl", "8g", 0.2295, 0.8858, 0.25], ["F", "4c", 0, 0.5409, 0.25]]}}, "notes_on_the_results": {"notes": ["Through its 2 Cl and 2 F, Li shares edges with 3 Li, and corners with 2 Li (Li–F–Li 152°). That count leaves out Cs.", "No moments survive from a start with parallel spins.", "The band gap is indirect, from the zone-boundary point k = (0, 0, 0.5) to Γ. The least direct gap lies at Γ. Here k is in the reciprocal axes of the conventional cell."], "on_the_method": {"known_error": "On compounds with a large volume per atom in our tests, it missed measured formation enthalpies by 0.06 eV per atom and volumes by 1.7% on average. Its competing phases and elements may have used any of our builds. Put on one zero, their energies agreed within 0.13 meV per atom in nine of ten, but about one magnetic run in fifty ended in another state."}}, "run_times": {"relaxation_and_ground_state": ["The learned potential PET-MAD, first guess at the structure, which DFT may not use (12 atoms): 13 s on 4 vCPUs (AMD EPYC).", "r²SCAN+rVV10 single point, 2 runs (12 atoms): 8 s (128 k-points) and 13 s (32 k-points, spin-polarised) on 4 vCPUs (Intel Xeon).", "r²SCAN+rVV10 relaxation (12 atoms, 32 k-points, 7 steps): 18 s on 4 vCPUs (Intel Xeon).", "r²SCAN+rVV10 relaxation (12 atoms, 48 k-points, 2 steps): 6 s on 16 vCPUs (Intel Xeon).", "r²SCAN+rVV10 single point with band energies (12 atoms, 48 k-points, bands at 67 k-points): 10 s on 16 vCPUs (Intel Xeon).", "r²SCAN+rVV10 single point with band energies (12 atoms, 48 k-points, bands at 29 k-points): 15 s on 4 vCPUs (Intel Xeon).", "Together these used 8.7 vCPU-minutes."]}}